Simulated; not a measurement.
{"formula": "Y3RuGa3Si2", "space_group": "P-62m", "property": "Mössbauer parameters", "of": {"nucleus": "99Ru"}, "method": {"name": "r²SCAN", "program": "dft", "known_error": "In our tests its isomer shifts missed 11 measured ones by 0.06 mm/s on average, of a range of 1.9."}, "notes": ["The parameters are for atoms at rest. Velocities are for the γ ray of 89.4 keV. The coupling is eQVzz, for the excited level's tabulated quadrupole moment Q of +231 mb (Stone, IAEA, INDC(NDS)-0833, 2021).", "The isomer shift is against Ru metal, from the density at the nucleus by a straight line that is fitted to the measured shifts of 11 sites. Four of those are complex ions, which we calculated in salts of our own choice. We haven't compared this nucleus's calculated couplings with measured ones."], "values": {"sites": {"Ru": {"isomer_shift_mm_per_s": -0.36, "quadrupole_coupling_mm_per_s": 0.21, "Vzz_1e21_V_per_m2": 2.67, "asymmetry": 0, "Vzz_axis": "along c"}}}, "structure": {"cell": {"a": 6.882, "c": 4.226}, "sites": [["Y", "3f", 0.4164, 0, 0], ["Ru", "1a", 0, 0, 0], ["Ga", "3g", 0.7678, 0, 0.5], ["Si", "2d", "1/3", "2/3", 0.5]], "relaxed_in": "r²SCAN", "starting_structure": "a calculated one from the Alexandria database"}, "ground_state": {"method": "r²SCAN", "program": "dft", "energy_above_hull_meV_per_atom": 102, "magnetic_order": "none"}, "notes_on_the_results": {"notes": ["By Löwdin's projections, Ru's d orbitals hold 7.50 electrons, and dxy + dx²−y² − (dxz + dyz)/2 − dz² is +0.19, with z along the axis of Vzz. These counts move charge from anions to cations, so they compare only between sites with like neighbours, and to about 0.03 electron. A positive imbalance makes Vzz more positive, but uneven p orbitals, which aren't counted, often outweigh it."]}, "run_times": {"this_property": ["r²SCAN single point with electric field gradients (9 atoms, 2,736 k-points): 17 s on 16 vCPUs (AMD EPYC).", "r²SCAN single point with electric field gradients (9 atoms, 1,500 k-points): 42 s on 4 vCPUs (Intel Xeon).", "r²SCAN single point (9 atoms, 588 k-points): 22 s on 4 vCPUs (AMD EPYC).", "Together these used 8.8 vCPU-minutes."]}}